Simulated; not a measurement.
{"formula": "Y8C3O", "space_group": "R-3m", "property": "electron–phonon coupling and superconductivity", "method": {"name": "Harmonic phonons and their coupling to the electrons by linear response in r²SCAN, without spin–orbit coupling, and then the isotropic Eliashberg equations, with an assumed μ* of 0.13, the conventional value (arXiv:cond-mat/9604124), which we take at the phonons' root mean square energy", "program": "dft", "known_error": "In our tests on 39 superconductors it gave 0.3 to 5.5 times the measured transition temperature, and typically 1.3 times, on 20 its λ was typically 1.5 times the value inferred from experiment, and a few metals that hardly superconduct, or don't, got transitions of up to 12 K."}, "notes": ["The mesh of phonons stands for a supercell 12 Å wide. The electrons' smearing of 0.4 eV, with which the phonons were calculated, can hide a weak charge-density wave. For the sums over the Fermi surface, the phonons and their coupling were interpolated onto a much denser mesh.", "A transition temperature of zero means that none was found down to 0.1 K."], "caution": "Some of these results are doubtful; see the notes after them.", "values": {"electron_phonon_coupling_lambda": 0.28, "lambda_by_the_element_that_moves": {"Y": 0.21, "C": 0.06, "O": 0.02}, "three_lowest_branches_share_of_lambda_percent": 11, "most_strongly_coupled_share_of_the_zone_that_gives_half_of_lambda_percent": 40, "superconducting_temperature_K": 0.0, "superconducting_temperature_at_other_mu_star_K": {"0.10": 0, "0.16": 0}, "superconducting_temperature_anisotropic_K": 0.0, "sommerfeld_coefficient_with_phonon_enhancement_mJ_per_K2_per_mol_of_formula_units": 19, "states_of_both_spins_at_fermi_level_per_eV_per_atom": 0.51, "plasma_energy_eV": 2.7, "root_mean_square_fermi_speed_1e6_m_per_s": 0.35, "coupling_weighted_logarithmic_mean_phonon_energy_meV": 21, "coupling_weighted_root_mean_square_phonon_energy_meV": 29, "lambda_times_mean_square_phonon_energy_meV2": 240, "phonon_energy_below_which_half_of_lambda_lies_meV": 19, "highest_phonon_energy_meV": 63}, "structure": {"cell": {"a": 7.144, "c": 17.939}, "sites": [["Y", "6c", 0, 0, 0.2438], ["Y", "18h", 0.1653, 0.8347, 0.0913], ["C", "9d", 0.5, 0, 0.5], ["O", "3b", 0, 0, 0.5]], "relaxed_in": "r²SCAN+rVV10", "starting_structure": "a calculated one from the Alexandria database"}, "ground_state": {"method": "r²SCAN+rVV10", "program": "dft", "energy_above_hull_meV_per_atom": 29, "magnetic_order": "none"}, "notes_on_the_results": {"notes": ["The values aren't for the structure given, but for the one to which it relaxes again in r²SCAN without dispersion forces, where its volume is 1.0% larger.", "The density of states is averaged over much less than 0.1 eV, and a mean over that range differs from it.", "With an eighth of the points on the mesh for the Fermi surface, λ comes out within 1%. The full mesh's density of states is within 3% of the converged one. The phonons' own mesh wasn't refined. The phonons were calculated directly at none of the wavevectors that would double the primitive cell, so an instability there could be missed."]}, "run_times": {"this_property": ["r²SCAN single point, 2 runs (12 atoms): 8 s (50 k-points) and 20 s (7×7×7 k-mesh) on 4 vCPUs (Intel Xeon).", "r²SCAN relaxation (12 atoms, 196 k-points, 4 steps): 7 s on 16 vCPUs (Intel Xeon).", "r²SCAN DFPT electron–phonon coupling with its ground state, Boltzmann resistivity and Eliashberg equations (12 atoms, 243 k-points, 9-point q-mesh, 4,608-point fine k- and q-mesh): 64 min on 60 vCPUs (Intel Xeon).", "Together these used 64 vCPU-hours."]}}